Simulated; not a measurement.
{"series": "Ir(MeCp)(cod)* + O* → Ir(cyclo[CCH2CH2CHCHCH2CH2CH])(MeCp)* + OH* (MeCp is methylcyclopentadienyl, C6H7) (cod is 1,5-cyclooctadiene, C8H12) on Ir(211)", "what_changes": "the layer that covers the face", "about": "These values are gathered from the members' own records, and the series may have further members that aren't given here. A pair of members is compared in the methods that have both. The methods disagree on it if two put it in opposite orders, each by more than any stated margin, and it's otherwise too close to tell if one is within that margin. Signs are counted likewise. A percentage is null where the mean size is within the margin. Agreement between methods doesn't show that they're right.", "quantities": [{"quantity": "the top above the reactants, in eV", "methods_and_checks": ["Plane-wave PAW DFT. rev-vdW-DF2 made the structures and vibrations, from starts that learned potentials proposed, and r²SCAN+rVV10, optB88-vdW and RPBE are single points on those structures. optB88-vdW is close kin to rev-vdW-DF2, so their agreement shows little. RPBE has no dispersion, so it binds large fragments too weakly, to the slab and to each other. A star marks what is adsorbed. Energies are electronic, with no zero-point energy unless they say so. PET-MAD ran with D3 dispersion. A covered cell keeps its whole layer, and no barrier to getting through that is counted. Against 15 barriers of small molecules on Ru, Rh, Ir and NiAl, derived from measurements (three are those of functionals that match molecular beams, one of them RPBE), the mean absolute error was 0.41 eV (46% of the mean size) in rev-vdW-DF2, 0.50 (55%) in r²SCAN+rVV10, 0.35 (39%) in optB88-vdW and 0.16 (18%) in RPBE. On average rev-vdW-DF2 put the 7 from the gas 0.56 eV (77%) too low, the 5 splittings on the surface 0.29 eV (31%) too low and the 3 recombinations 0.28 eV (22%) too high. In rev-vdW-DF2, 29 differences between them of over 0.2 eV (0.87 on average) were 58% off, and 86% had the right sign. So rev-vdW-DF2 missed our pass mark (0.2 eV and 25%, with differences under 50% off and 85% right in sign). RPBE met it. Trends between faces are barely tested. No measured case had a halogen, a precursor or a large ligand, or was on Mo or a silicide. That check is of clean faces. Among spectators only two values were checked, water's binding among O on Ru and CO's barrier to burning among O on Rh (with 0.44 of a layer, against the measured 0.5), and the mean absolute error was 0.18 eV (20% of the mean size) in rev-vdW-DF2, 0.33 (37%) in r²SCAN+rVV10, 0.18 (21%) in optB88-vdW and 0.27 (30%) in RPBE. These are too few for a pass."], "members": [{"member": "none", "r²SCAN+rVV10": 1.52, "optB88-vdW": 1.76, "RPBE": 2.26}, {"member": "O*, 14 in the cell, or 7.7 a nm²", "note": "Its own record lists doubts.", "rev-vdW-DF2": 1.43, "r²SCAN+rVV10": 1.47, "optB88-vdW": 1.52, "RPBE": 1.53}]}]}